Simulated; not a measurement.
{"formula": "Sm(IO3)3", "space_group": "P2_1/c", "property": "point defect", "of": {"defect": "Hf on Sm's site"}, "method": {"name": "r²SCAN supercell at one k-point, searched from several starting structures in PBEsol, corrected for its size, and set against HSE06's band edges", "program": "VASP 6.6.1, with our DFT code for the band edges and the permittivity, and pydefect 0.10.1 for the correction"}, "notes": ["Charges from +1 to −3 were calculated, in a supercell of 104 atoms whose images lie 11.2 Å apart. There, at one mean-value k-point, away from Γ, VASP relaxed 20 defect structures with PBEsol, and then, with r²SCAN, the best at each charge that the defect held. A relaxation stops, often at its first step in the second functional, once it is predicted to gain under 4 meV more in the first or 8 meV in the second, and that gain is counted. One that runs out of steps may have up to 50 meV left. The size correction (after Kumagai and Oba) uses a static permittivity of 7.9 to 9.7 by axis.", "Each charge's spin was chosen at a k-point that splits degenerate levels, and in PBEsol unless another came close there, so a higher one may be the true one. Only the nearest neighbours are listed, so longer bonds may be left out.", "Spin–orbit coupling is left out, though it is strong in the 5d shell of Hf, so any level or spin that involves that shell is less sure.", "The remaining notes are on the crystal's structure and ground state.", "Sm is calculated as trivalent, with its 4f electrons held in the core, so their moment and levels are left out. Its PAW file is pslibrary's, regenerated with an added f projector that was set by agreement with VASP.", "Sm's empty 4f level may really lie below the conduction band, and narrow the gap.", "The gap in r²SCAN is usually too narrow, unless a real 4f level lies inside it.", "The ground state's values with spin–orbit coupling are our DFT code's without it, plus the changes that VASP finds in r²SCAN, since our DFT code can't add it with our PAW files that hold 4f electrons in the core."], "caution": "Some of these results are doubtful; see the notes after them.", "values": {"stable_charges": null, "transition_levels": null, "formation_energy_with_fermi_level_at_valence_band_top_eV": null, "formation_energy_with_fermi_level_in_mid_gap_eV": null}, "structure": {"cell": {"a": 7.205, "b": 8.596, "c": 13.499, "beta": 99.6}, "sites": [["Sm", "4e", 0.1736, 0.2433, 0.1444], ["I", "4e", 0.1692, 0.7061, 0.112], ["I", "4e", 0.2681, 0.0223, 0.8904], ["I", "4e", 0.3282, 0.544, 0.8578], ["O", "4e", 0.0224, 0.5232, 0.3873], ["O", "4e", 0.0283, 0.1691, 0.4864], ["O", "4e", 0.1478, 0.6919, 0.825], ["O", "4e", 0.1586, 0.5274, 0.1824], ["O", "4e", 0.233, 0.2086, 0.8256], ["O", "4e", 0.3207, 0.0792, 0.0205], ["O", "4e", 0.338, 0.0285, 0.2327], ["O", "4e", 0.3627, 0.6641, 0.0466], ["O", "4e", 0.4745, 0.1727, 0.6354]], "relaxed_in": "r²SCAN", "starting_structure": "a calculated one from the Materials Project"}, "ground_state": {"method": "r²SCAN", "program": "our DFT code", "energy_above_hull_meV_per_atom": 6, "magnetic_order_without_4f_moments": "none"}, "notes_on_the_results": {"notes": ["The band edges are HSE06's, by our DFT code, 5.0 eV apart. Aligned by the mean electrostatic potential, HSE06's valence-band top lies 0.60 eV below r²SCAN's, and its conduction-band bottom 0.37 eV above r²SCAN's, whose gap is 4.03 eV with the supercell's settings. These values leave out spin–orbit coupling, which narrows the ground state's gap by 0.04 eV. The 4f electrons of Sm are held in the core, so any band edge, level or trapping that they would bring is left out. Unless it is said below, a deep level stays put while those edges move, so its depth changes by that edge's shift.", "The defect's levels aren't settled, since at a charge of −2 a run didn't finish or didn't settle, and at a charge of −3 the whole cell rearranged. Started from the same rearrangement, the perfect supercell gains nothing that matters in PBEsol, so the rearrangement is the defect's own, and reaches too far for this cell.", "The study goes on without counting those runs of the defect, so none of the numbers below is settled. As the Fermi level rises through the gap, the defect's charge goes from +1 to −1, then −3. (+1/−1) lies 3.06 eV above the valence-band top and 1.93 eV below the conduction-band bottom. It takes more than one electron at once (negative U), and there the charge 0 lies 0.31 eV higher. (−1/−3) lies 4.07 eV above the valence-band top and 0.92 eV below the conduction-band bottom. It takes more than one electron at once (negative U), and there the charge −2 lies 0.31 eV higher. A missing state could only deepen the donor level.", "At a charge of +1, it has 8 O at 2.08 to 2.59 Å, where Sm had 8 O at 2.31 to 2.55 Å. At a charge of −1, it has 8 O at 1.91 to 2.66 Å, where Sm had 8 O at 2.31 to 2.55 Å, and lies 0.3 Å off the site, and 2 O atoms have moved 1.1 Å off their sites. At a charge of −3, it has 7 O at 1.94 to 2.36 Å, where Sm had 8 O at 2.31 to 2.55 Å (of which 1 O is now 2.85 Å away), and 2 O atoms have moved 1.1 Å off their sites.", "Formation energy, not settled: 1.82 eV with the Fermi level in mid-gap (−0.67 eV at the valence-band top and −1.39 eV at the conduction-band bottom), with chemical potentials, counted from the elements at 0 K, of −11.30 eV for Hf and −9.99 eV for Sm, in equilibrium with I₂ gas at 1000 K and 1 bar, solid Sm₃IO₈ (structure by analogy) and solid HfO₂ from the Materials Project. By these energies the crystal can't form from I₂ and O₂ at 1000 K and 1 bar (−1.06 eV for I and −1.10 eV for O), so the growth that needs the least of those gases is taken, whether or not it is the best. Where the energy is below zero, the defect would form until it had moved the Fermi level. The competing phases have Sm only as trivalent, so a real phase with another valence could raise the defect's least cost.", "At a charge of −1 the defect can capture a hole from the valence-band top, which frees 2.75 eV. Its luminescence isn't settled, since its levels aren't, so these numbers are only for information. The atoms then move, by 8.9 amu^½ Å in mass-weighted distance, and give 0.89 eV to phonons, so the emission peaks at 1.86 eV. Of that relaxation, 0.17 eV is the correction for the cell's size, mostly for the ions' polarisation beyond it. The motion and its forces are only those within the cell. By the forces that set off that motion, the phonons' mean energy is 46 meV, and so the Huang–Rhys factor is 19. That makes the band 0.48 eV wide at half its height in the cold, and 0.56 eV at 300 K. The two states' parabolas cross 0.98 eV up, which is the classical barrier to capture without light. Any error in HSE06's gap passes into these energies. This capture is at the level (0/−1), 2.75 eV above the valence-band top and 2.25 eV below the conduction-band bottom. That isn't among the levels above, since the state at a charge of 0 misses being stable by 0.31 eV where it comes nearest. In that state, with one unpaired electron and 66% of the atoms' spin on one I and one O, it has 8 O at 1.96 to 2.61 Å, where Sm had 8 O at 2.31 to 2.55 Å.", "At a charge of −1, −2 and −3 at least one starting structure didn't settle, or rearranged the whole cell, and is left out. Where Hf has a partly filled d or f shell, its levels are less sure, since r²SCAN misplaces such a shell.", "These further numbers aren't settled. Another state at a charge of −3 isn't counted, since the whole cell rearranged. If it is counted, then by r²SCAN's own states, at +1, 0, −1, −2 and −3, (−1/−3) lies 1.08 eV below the conduction-band bottom.", "The remaining notes are on the crystal's structure and ground state.", "The crystal lies 6 meV per atom above another structure of this formula, one built by analogy with a form of PrI₃O₉, in space group P2_1/c too but with its atoms arranged differently."], "on_the_method": {"known_error": "Twenty donors' levels were 0.15 eV from measured ones on average, but the seven deeper than 0.1 eV were 0.4 off and the worst 1.4; formation energies were 0.5 eV off for Schottky and Frenkel pairs, nearly all in halides, and a like calculation of neutral oxygen vacancies was 0.8 eV off."}}, "run_times": {"this_property": ["Our DFT code, r²SCAN single point (52 atoms, 18 k-points): 10 s on 16 vCPUs (AMD EPYC).", "Our DFT code, HSE06 single point with band energies (52 atoms, 8 k-points, bands at 1 k-point): 6.9 min on 32 vCPUs (Intel Xeon).", "Our DFT code, r²SCAN single point with band energies (52 atoms, 24 k-points, bands at 4 k-points): 12 s on 16 vCPUs (AMD EPYC).", "Our DFT code, r²SCAN DFPT Γ-point phonons, permittivity and Born charges with their ground state (52 atoms, 18 k-points): 83 min on 16 vCPUs (AMD EPYC).", "pydefect, finite-size charge corrections, 23 runs: 1 to 3 s each on 4 vCPUs, summing to 43 s.", "Its runs, timed or not, include those on the perfect crystal, and any on an element, but not those behind its hull of competing phases."]}}